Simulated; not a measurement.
{"formula": "CeTh2N4", "space_group": "Pbam", "property": "spin–orbit splittings at the band edges", "method": {"name": "r²SCAN with spin–orbit coupling", "program": "dft", "known_error": "In our tests on 11 semiconductors with no atom heavier than tellurium, r²SCAN's split-off energies were typically 5% under the measured ones (in Carrier and Wei, arXiv:cond-mat/0403409), while its gaps are usually too narrow, and its spin splittings have had only one test against measurement (Sakano et al., arXiv:1205.3005)."}, "notes": ["The bands, and so the gap, were made self-consistent with spin–orbit coupling, with no atom moved.", "The crystal has an inversion, which with time reversal keeps every level twofold, so no band's spins are split.", "Coordinates of k are in the reciprocal axes of the conventional cell.", "The remaining notes are on the crystal's structure and ground state.", "The gap in r²SCAN is typically 20 to 30% too narrow, by our tests.", "With spin–orbit coupling a gap in r²SCAN is usually too narrow, so it needn't be nearer the real one than the gap without."], "values": {"r²SCAN_gap_without_the_coupling_eV": 1.31, "r²SCAN_gap_with_the_coupling_eV": 1.18, "valence_top_at": "near k = (0, 0.33, 0.5)", "conduction_bottom_at": "Γ", "valence_spin_splitting_meV": 0, "valence_spin_splitting_coefficient_α_eV_Å": 0, "conduction_spin_splitting_meV": 0, "conduction_spin_splitting_coefficient_α_eV_Å": 0}, "structure": {"cell": {"a": 6.051, "b": 10.517, "c": 3.622}, "sites": [["Ce", "2a", 0, 0, 0], ["Th", "4h", 0.0515, 0.3291, 0.5], ["N", "4g", 0.1751, 0.7956, 0], ["N", "4h", 0.2447, 0.529, 0.5]], "relaxed_in": "r²SCAN", "starting_structure": "a calculated one from the Alexandria database"}, "ground_state": {"method": "r²SCAN", "program": "dft", "energy_above_hull_meV_per_atom": 14, "magnetic_order": "none"}, "notes_on_the_results": {"notes": ["Without the coupling, neither edge is a threefold level that lies clear of the other bands, so no split-off energy is given."]}, "run_times": {"this_property": ["r²SCAN+SOC single point with band energies (14 atoms, 48 k-points, with a search for the band edges over many further k-points): 24 s on 16 vCPUs (Intel Xeon)."]}}